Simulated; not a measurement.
{"material": "amorphous Ga₀.₅Si₀.₅O₁.₅N₀.₁₇ on Si", "family": "amorphous insulators on silicon, germanium and other cubic channels", "design": {"channel": "Si", "host": "Si", "guest": "Ga", "share": 0.5, "nitrogen": 0.1}, "what": "one cell of amorphous Ga₀.₅Si₀.₅O₁.₅N₀.₁₇", "formula": "Ga23N7O70Si23", "method": "Quenched from the melt with the learned potential PET-MAD, which also gave the vibrations, and relaxed with its cell in r²SCAN (our DFT code). The gap with vibrations is from one snapshot, so its difference from the gap at rest is noisy. A gap is at Γ. It passes over one filled level for every 20 anions, and up to as many empty ones that are spread over fewer than ten atoms. The optical permittivity is from r²SCAN in VASP.", "check_against_measurements": {"summary": "This method failed its check, against internal photoemission from one group on 12 channels and photoemission from seven groups on silicon. Between channels, a change in the insulator's conduction edge over the channel's valence edge was 0.68 eV off (root mean square), where 0.5 was allowed and predicting no change gives 0.70. A change of insulator was 0.69 eV off for electrons, against 0.64, and 0.87 for holes, against 0.92. Without silica, both were about twice as far off as predicting no change. Against internal photoemission, the conduction edges of insulators other than silica lay 0.5 eV too low on silicon, on average, and 0.5 eV too high on germanium. Barriers for holes were 0.7 eV too high on average, and Al₂O₃'s and HfO₂'s on silicon 0.9 to 2.3 eV too high. Nine of the alloy channels weren't compared, SiGe among them. The channel's gap, which the barrier for electrons subtracts, is unchecked, as are the density, the permittivity and the bonds.", "properties": {}}, "caveats": ["By our own rule, a cell is partly crystallised if its cations' strongest Bragg peak is over half a perfect crystal's. Glassy ones have 0.15 to 0.4 of it, and some lie between.", "The hybrid's gaps of these glasses can miss those of real films by about 2 eV either way. Silica's is 9.9 eV against a measured 8.9 (Afanas'ev and Stesmans, 2000)."], "quench_ps": 14.1, "partly_crystallised": false, "density_g_cm3": 3.333, "optical_permittivity_zz": 2.666, "gap_ev": {"r2scan": 3.379, "hse06": 4.516, "dielectric_dependent_pbe0": 6.551, "dielectric_dependent_pbe0_with_vibrations": 6.206}, "cations": {"Ga": {"anions_around": 4.174, "median_bond_angstrom": 1.878}, "Si": {"anions_around": 4.0, "median_bond_angstrom": 1.623}}, "largest_force_left_ev_angstrom": 0.034, "structure_from_learned_potential": {"lattice_angstrom": [[12.028, 0.0, 0.0], [0.0, 12.028, 0.0], [0.0, 0.0, 12.028]], "sites_fractional": [["O", 0.6624, 0.263, 0.2877], ["O", 0.1003, 0.0513, 0.4358], ["O", 0.8247, 0.0477, 0.7418], ["Si", 0.5831, 0.703, 0.7837], ["Si", 0.2746, 0.9004, 0.644], ["Ga", 0.4179, 0.3419, 0.8591], ["Ga", 0.1734, 0.7196, 0.8207], ["O", 0.7627, 0.3917, 0.8052], ["N", 0.2705, 0.237, 0.3666], ["O", 0.7774, 0.8651, 0.4889], ["Si", 0.9345, 0.6156, 0.2861], ["Ga", 0.3415, 0.1863, 0.0646], ["Si", 0.8814, 0.7801, 0.4778], ["Si", 0.7066, 0.4372, 0.0641], ["O", 0.0816, 0.3399, 0.7695], ["O", 0.8017, 0.775, 0.9981], ["Ga", 0.3515, 0.6008, 0.0303], ["O", 0.2529, 0.0263, 0.6846], ["Ga", 0.1342, 0.1985, 0.437], ["O", 0.175, 0.9214, 0.0326], ["O", 0.4906, 0.1641, 0.3519], ["Ga", 0.0594, 0.86, 0.964], ["Ga", 0.0739, 0.5717, 0.0276], ["O", 0.2934, 0.8462, 0.2021], ["Ga", 0.7945, 0.5291, 0.8504], ["Si", 0.2927, 0.9287, 0.0947], ["Ga", 0.3658, 0.5665, 0.6963], ["Si", 0.6664, 0.3145, 0.8564], ["O", 0.9667, 0.2985, 0.2376], ["O", 0.3618, 0.1995, 0.7483], ["O", 0.2275, 0.2535, 0.9552], ["O", 0.184, 0.4485, 0.3019], ["Ga", 0.9559, 0.9286, 0.7513], ["O", 0.9789, 0.2676, 0.0164], ["O", 0.4938, 0.6054, 0.768], ["O", 0.2779, 0.6499, 0.3059], ["O", 0.1488, 0.4734, 0.9337], ["Ga", 0.7459, 0.2175, 0.4023], ["O", 0.2017, 0.5976, 0.7289], ["O", 0.6594, 0.6964, 0.1375], ["O", 0.9995, 0.4696, 0.1037], ["O", 0.8061, 0.3663, 0.1162], ["Ga", 0.239, 0.3918, 0.0286], ["Si", 0.7037, 0.9717, 0.4532], ["Si", 0.2788, 0.3507, 0.2822], ["Si", 0.3685, 0.1407, 0.4033], ["O", 0.7177, 0.9705, 0.9133], ["Si", 0.7771, 0.6684, 0.0763], ["O", 0.3733, 0.1501, 0.5403], ["O", 0.5999, 0.0638, 0.7429], ["O", 0.871, 0.7041, 0.5907], ["O", 0.6865, 0.966, 0.3208], ["O", 0.178, 0.8722, 0.5565], ["O", 0.5746, 0.577, 0.3714], ["Si", 0.0681, 0.9451, 0.514], ["O", 0.2112, 0.5653, 0.1161], ["Si", 0.8422, 0.7011, 0.7224], ["Ga", 0.389, 0.827, 0.8706], ["Si", 0.5604, 0.1919, 0.2401], ["O", 0.8734, 0.6956, 0.374], ["O", 0.7125, 0.1884, 0.8724], ["O", 0.4748, 0.2495, 0.1508], ["N", 0.4377, 0.6736, 0.1468], ["O", 0.8379, 0.3274, 0.4244], ["O", 0.0663, 0.6405, 0.2612], ["Ga", 0.4635, 0.6415, 0.446], ["O", 0.7122, 0.652, 0.7698], ["O", 0.394, 0.8806, 0.0146], ["O", 0.084, 0.8522, 0.811], ["O", 0.0729, 0.7021, 0.9568], ["O", 0.5781, 0.9575, 0.51], ["O", 0.0526, 0.3218, 0.4339], ["Si", 0.6613, 0.9723, 0.1895], ["O", 0.9334, 0.9438, 0.9599], ["N", 0.9907, 0.9926, 0.6187], ["O", 0.4381, 0.958, 0.8012], ["Si", 0.0588, 0.2246, 0.696], ["Ga", 0.5269, 0.7836, 0.0643], ["O", 0.2881, 0.8089, 0.7456], ["O", 0.5418, 0.7602, 0.9059], ["Ga", 0.1766, 0.4564, 0.7834], ["O", 0.1733, 0.2127, 0.6137], ["O", 0.3061, 0.6951, 0.9181], ["N", 0.3892, 0.4442, 0.0017], ["O", 0.328, 0.4278, 0.7627], ["O", 0.6122, 0.0941, 0.1655], ["Ga", 0.4403, 0.9092, 0.4349], ["Ga", 0.0809, 0.2362, 0.9146], ["O", 0.5634, 0.8905, 0.1582], ["Si", 0.8076, 0.911, 0.9961], ["Ga", 0.4676, 0.4011, 0.1351], ["Ga", 0.5319, 0.9359, 0.6662], ["Ga", 0.4616, 0.1073, 0.8237], ["N", 0.4433, 0.7741, 0.3656], ["O", 0.3468, 0.0113, 0.3784], ["O", 0.6355, 0.359, 0.9818], ["Si", 0.9404, 0.3491, 0.1155], ["Ga", 0.5699, 0.6084, 0.228], ["O", 0.0602, 0.1386, 0.802], ["O", 0.6064, 0.4713, 0.1543], ["Si", 0.717, 0.0665, 0.8173], ["O", 0.933, 0.4917, 0.333], ["N", 0.7577, 0.552, 0.9987], ["O", 0.8722, 0.6456, 0.1688], ["O", 0.2521, 0.3018, 0.154], ["O", 0.3971, 0.8972, 0.5858], ["Ga", 0.8766, 0.0965, 0.5981], ["Si", 0.2923, 0.1488, 0.6465], ["O", 0.3802, 0.5848, 0.5509], ["O", 0.776, 0.9519, 0.1208], ["O", 0.551, 0.3204, 0.7892], ["Si", 0.9488, 0.3598, 0.3595], ["O", 0.9094, 0.5995, 0.7811], ["O", 0.9491, 0.2284, 0.6242], ["Si", 0.362, 0.7443, 0.2554], ["Si", 0.1825, 0.5734, 0.2535], ["O", 0.5836, 0.7985, 0.6922], ["O", 0.4407, 0.1999, 0.9436], ["N", 0.7637, 0.0944, 0.4901], ["O", 0.3184, 0.0552, 0.127], ["O", 0.9956, 0.8471, 0.4518], ["O", 0.8515, 0.8217, 0.774], ["O", 0.3935, 0.4213, 0.268]]}, "structure_after_r2scan": {"lattice_angstrom": [[11.956, 0.294, 0.095], [0.294, 12.04, 0.193], [0.095, 0.193, 12.013]], "sites_fractional": [["O", 0.6546, 0.2667, 0.2813], ["O", 0.0992, 0.0522, 0.4318], ["O", 0.8198, 0.0436, 0.7379], ["Si", 0.5877, 0.7033, 0.7833], ["Si", 0.2758, 0.8965, 0.641], ["Ga", 0.4278, 0.3548, 0.8687], ["Ga", 0.1755, 0.7216, 0.8235], ["O", 0.7745, 0.3886, 0.8096], ["N", 0.2689, 0.2343, 0.3663], ["O", 0.7827, 0.8694, 0.4993], ["Si", 0.9305, 0.6202, 0.2877], ["Ga", 0.3435, 0.1894, 0.0617], ["Si", 0.8878, 0.7822, 0.4805], ["Si", 0.7086, 0.4344, 0.0656], ["O", 0.0826, 0.3455, 0.7641], ["O", 0.7969, 0.7708, 0.9924], ["Ga", 0.3516, 0.6032, 0.0354], ["O", 0.2479, 0.0209, 0.6816], ["Ga", 0.1322, 0.1978, 0.438], ["O", 0.1699, 0.9294, 0.032], ["O", 0.493, 0.1572, 0.3511], ["Ga", 0.0607, 0.8653, 0.9639], ["Ga", 0.0701, 0.575, 0.0288], ["O", 0.2885, 0.8503, 0.2033], ["Ga", 0.803, 0.5243, 0.8532], ["Si", 0.288, 0.9325, 0.093], ["Ga", 0.3677, 0.5696, 0.701], ["Si", 0.6725, 0.3177, 0.8566], ["O", 0.9737, 0.3015, 0.2441], ["O", 0.3525, 0.194, 0.7431], ["O", 0.232, 0.26, 0.956], ["O", 0.182, 0.4504, 0.3067], ["Ga", 0.9522, 0.9261, 0.7493], ["O", 0.9884, 0.2701, 0.022], ["O", 0.4969, 0.6123, 0.7635], ["O", 0.2743, 0.6498, 0.3051], ["O", 0.1448, 0.4779, 0.9316], ["Ga", 0.7396, 0.2222, 0.397], ["O", 0.2014, 0.6032, 0.7304], ["O", 0.655, 0.6936, 0.1376], ["O", 0.9999, 0.4711, 0.1061], ["O", 0.8101, 0.3641, 0.1225], ["Ga", 0.2388, 0.3974, 0.0281], ["Si", 0.7049, 0.9736, 0.4533], ["Si", 0.2769, 0.3496, 0.2826], ["Si", 0.3693, 0.1349, 0.4018], ["O", 0.7097, 0.9702, 0.9134], ["Si", 0.7742, 0.6654, 0.0747], ["O", 0.3721, 0.1389, 0.5385], ["O", 0.5948, 0.0672, 0.7404], ["O", 0.8836, 0.6999, 0.592], ["O", 0.6875, 0.9538, 0.3223], ["O", 0.1823, 0.8694, 0.5532], ["O", 0.5728, 0.5635, 0.3703], ["Si", 0.0695, 0.9447, 0.5112], ["O", 0.21, 0.5655, 0.117], ["Si", 0.8496, 0.6968, 0.7236], ["Ga", 0.3893, 0.8256, 0.8696], ["Si", 0.5612, 0.1881, 0.2381], ["O", 0.8729, 0.7051, 0.3745], ["O", 0.7099, 0.187, 0.8672], ["O", 0.473, 0.2448, 0.1473], ["N", 0.4352, 0.675, 0.148], ["O", 0.828, 0.3302, 0.4193], ["O", 0.0621, 0.6427, 0.2609], ["Ga", 0.4628, 0.6332, 0.447], ["O", 0.719, 0.6479, 0.7694], ["O", 0.39, 0.8792, 0.013], ["O", 0.0871, 0.8566, 0.8108], ["O", 0.0722, 0.7081, 0.9615], ["O", 0.5776, 0.9597, 0.5085], ["O", 0.0455, 0.3225, 0.4421], ["Si", 0.6627, 0.9649, 0.1905], ["O", 0.9264, 0.9412, 0.9521], ["N", 0.9913, 0.9923, 0.6169], ["O", 0.436, 0.9579, 0.7997], ["Si", 0.0547, 0.2295, 0.6967], ["Ga", 0.5249, 0.7858, 0.066], ["O", 0.2925, 0.8054, 0.7447], ["O", 0.5418, 0.755, 0.9068], ["Ga", 0.1748, 0.4601, 0.781], ["O", 0.1673, 0.2102, 0.6091], ["O", 0.3053, 0.6972, 0.921], ["N", 0.3901, 0.4465, 0.0048], ["O", 0.3304, 0.4313, 0.7689], ["O", 0.6227, 0.0926, 0.1671], ["Ga", 0.4447, 0.9026, 0.4334], ["Ga", 0.0877, 0.2406, 0.9142], ["O", 0.5613, 0.8943, 0.1545], ["Si", 0.8033, 0.9059, 0.9927], ["Ga", 0.4686, 0.3978, 0.1368], ["Ga", 0.5306, 0.9387, 0.6648], ["Ga", 0.4551, 0.107, 0.8217], ["N", 0.4407, 0.7684, 0.3656], ["O", 0.3506, 0.008, 0.3735], ["O", 0.643, 0.3565, 0.9844], ["Si", 0.9462, 0.3505, 0.1198], ["Ga", 0.5661, 0.6033, 0.2277], ["O", 0.0641, 0.1448, 0.8058], ["O", 0.6034, 0.469, 0.152], ["Si", 0.7111, 0.0664, 0.8145], ["O", 0.9274, 0.4961, 0.3375], ["N", 0.7591, 0.5496, 0.0003], ["O", 0.8685, 0.6478, 0.1696], ["O", 0.2513, 0.3064, 0.1548], ["O", 0.4006, 0.8917, 0.5843], ["Ga", 0.8747, 0.0997, 0.5955], ["Si", 0.2877, 0.1425, 0.6441], ["O", 0.3801, 0.5803, 0.5545], ["O", 0.7777, 0.9388, 0.1207], ["O", 0.5575, 0.3402, 0.7901], ["Si", 0.9443, 0.3627, 0.3629], ["O", 0.9198, 0.5944, 0.7868], ["O", 0.941, 0.2295, 0.6313], ["Si", 0.3578, 0.7447, 0.2572], ["Si", 0.1814, 0.5751, 0.2544], ["O", 0.5941, 0.8037, 0.6948], ["O", 0.4445, 0.2029, 0.9381], ["N", 0.7625, 0.096, 0.4838], ["O", 0.3152, 0.0573, 0.1203], ["O", 0.0004, 0.8476, 0.4516], ["O", 0.8544, 0.8167, 0.7718], ["O", 0.392, 0.4161, 0.2689]]}, "run_times": ["r²SCAN and HSE06 on the channel's crystal in our DFT code (8 atoms): 26 s on 16 vCPUs (Intel Xeon).", "melt, quench and vibrations of the glass with PET-MAD, 6 runs (123 atoms): 1,172 to 3,433 s each on 4 vCPUs (AMD EPYC, Intel Xeon).", "r²SCAN relaxation of the glass in our DFT code, 6 runs (123 atoms): 211 to 495 s each on 16 vCPUs (AMD EPYC, Intel Xeon).", "levels of the glass in our DFT code, once with HSE06 and twice with dielectric-dependent PBE0, 6 runs (123 atoms): 395 to 811 s each on 16 vCPUs (AMD EPYC, Intel Xeon).", "melt and quench of the insulator on the channel with PET-MAD, 10 runs (237 atoms): 650 to 1,381 s each on 16 vCPUs (AMD EPYC, Intel Xeon).", "r²SCAN relaxation of the stack in our DFT code, 10 runs (237 atoms): 126 to 229 s each on 16 vCPUs (AMD EPYC, Intel Xeon)."]}